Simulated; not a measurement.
{"formula": "TlW2MoO8", "space_group": "P-3m1", "property": "orbital make-up of the electronic states", "method": {"name": "r²SCAN+U (U = 3 eV on W and 2.7 eV on Mo), with Löwdin's projections of the states", "program": "our DFT code", "known_error": "In our tests on eleven compounds of Cr to Ni, VASP's U, which acts on other orbitals than our DFT code's, gave the d states 1 to 9 points more of the valence edge, in one made the lowest empty state another band's, and moved the d states' centre up by up to 0.4 eV and the anion's p down by up to 0.6 in the five where those were compared, while another choice of orbitals often changes a share by 10 to 60% of itself."}, "notes": ["Our DFT code projects the states on free atoms' orbitals, made orthogonal by Löwdin's method, and our own script averages over energy, so counts and shares are approximate.", "A shell's centre is the mean energy of the middle 80% of its filled states, over all its element's atoms, and its marks are the means around their 10% and 90% points. Its count includes its share of the bonds, so a formally empty shell has one too.", "What a shell has below the lowest energy that is counted, as in the 2s bands of N, O and F, is left out, so its count can be short.", "Energies are from the valence-band top, and states are counted down to −12 eV, or −17 for Tl 6s. A shell may have gaps between its marks, so its centre is a mean and needn't be a level. Weight in a distant band can pull a mark far out, and the centre too.", "The U lowers the filled states of the shell that it acts on and raises the empty ones, so these figures depend on its size.", "The shares of the highest filled and the lowest empty state are means over any states that are degenerate with them. Those within 0.3 eV can differ, since a flatter band nearby can outweigh that state.", "The rest of the states lies in shells that aren't named, such as most elements' outer s, or in no orbital, as between the atoms. Most metals' empty p shells aren't projected on, so their neighbours' counts and shares take in part of that weight.", "These states are calculated without spin–orbit coupling, which would split Tl 6p and W 5d.", "The remaining notes are on the crystal's structure and ground state.", "The gap in r²SCAN+U may be too narrow, but a U on Mo or W can also open a gap in a crystal that is really a metal.", "r²SCAN+U can choose the wrong magnetic order, or give one to a crystal that really has none."], "values": {"filled_shells": {"Tl 6s": {"electrons_per_atom": 1.9, "centre_eV": -3.41, "lower_mark_eV": -6.1, "upper_mark_eV": -1.9}, "Tl 6p": {"electrons_per_atom": 0.4, "centre_eV": -4.11, "lower_mark_eV": -5.8, "upper_mark_eV": -1.9}, "W 5d": {"electrons_per_atom": 3.1, "centre_eV": -5.13, "lower_mark_eV": -6.3, "upper_mark_eV": -3.3}, "Mo 4d": {"electrons_per_atom": 3.9, "centre_eV": -2.81, "lower_mark_eV": -6.2, "upper_mark_eV": -0.2}, "O 2p": {"electrons_per_atom": 4.8, "centre_eV": -3.75, "lower_mark_eV": -6.0, "upper_mark_eV": -2.0}}, "shares_within_0.3_eV_of_the_valence_band_top_percent": {"Mo 4d": 56, "O 2p": 35, "W 5d": 5, "Tl 6p": 1, "the rest": 2}, "shares_within_0.3_eV_of_the_conduction_band_bottom_percent": {"W 5d": 44, "Mo 4d": 33, "O 2p": 16, "Tl 6p": 3, "the rest": 4}, "shares_of_the_highest_filled_state_percent": {"Mo 4d": 57, "O 2p": 38, "W 5d": 3, "Tl 6p": 1, "the rest": 2}, "shares_of_the_lowest_empty_state_percent": {"W 5d": 43, "Mo 4d": 37, "O 2p": 12, "Tl 6p": 4, "the rest": 4}}, "structure": {"cell": {"a": 5.842, "c": 7.393}, "sites": [["Tl", "1a", 0, 0, 0], ["W", "2d", "1/3", "2/3", 0.2536], ["Mo", "1b", 0, 0, 0.5], ["O", "2d", "1/3", "2/3", 0.0179], ["O", "6i", 0.1658, 0.8342, 0.3313]], "relaxed_in": "r²SCAN+U (U = 3 eV on W and 2.7 eV on Mo)", "starting_structure": "a calculated one from the Alexandria database"}, "ground_state": {"method": "r²SCAN+U", "program": "our DFT code", "energy_above_hull_meV_per_atom": 26, "magnetic_order": "antiferromagnetic"}, "run_times": {"this_property": ["Our DFT code, r²SCAN+U single point with density of states (24 atoms, 5×5×5 k-mesh, 11×11×11 k-mesh for the density of states, spin-polarised): 8.6 min on 16 vCPUs (Intel Xeon)."]}}